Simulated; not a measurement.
{"title": "HF breaking the Sn–Si dimer bond of (*Si)₂(*SiF)SnF, on Si(100)-(2×1), with one F on each dimer atom", "sort": "cleavage of a dimer bond", "process": "chemical etching, by neutral molecules or atoms in a vacuum, with no ions, light or solvent", "equation": "(*Si)₂(*SiF)SnF + HF(g) → (*Si)₂SnF₂ + *SiHF", "notation": "A star marks an atom that is bound to the rest of the solid, a dot a dangling bond, and (g) one molecule or atom in the gas.", "surface": "Si(100)-(2×1), with one F on each dimer atom. Sn took the place of the reacting Si atom.", "molecules": ["HF, hydrogen fluoride"], "series": [{"series": "A molecule breaks one of a surface atom's bonds (the proton's relay: none; the surface: Si(100)-(2×1), with one F on each dimer atom; the site: 1; the bond: to *SiF (a dimer bond); the atom's end groups: F; the atom's bonds to the solid: 3; the reacting element: Sn)", "what_changes": "the etchant", "here": "HF"}, {"series": "A molecule breaks one of a surface atom's bonds (the etchant: HF; the proton's relay: none; the surface: Si(100)-(2×1), with one F on each dimer atom; the site: 1; the atom's end groups: F; the atom's bonds to the solid: 3; the reacting element: Sn; the kind of bond: one to the solid)", "what_changes": "the bond", "here": "to *SiF (a dimer bond)"}, {"series": "A molecule breaks one of a surface atom's bonds (the etchant: HF; the proton's relay: none; the surface: Si(100)-(2×1), with one F on each dimer atom; the site: 1; the bond: to *SiF (a dimer bond); the atom's end groups: F; the atom's bonds to the solid: 3)", "what_changes": "the reacting element", "here": "Sn"}, {"series": "A molecule breaks one of a surface atom's bonds (the etchant: HF; the proton's relay: none; the surface: Si(100)-(2×1), with one F on each dimer atom; the site: 1; the atom's end groups at first: F; the reacting element: Sn; the kind of bond: one to the solid; the earlier steps' gas: F₂)", "what_changes": "the number of earlier steps on that atom, and where an atom has unlike bonds the one that breaks", "here": "0, (*Si)₂(*SiF)SnF, bond to *SiF (a dimer bond)"}, {"series": "A molecule breaks one of a surface atom's bonds (the etchant: HX; the proton's relay: none; the surface: Si(100)-(2×1), with one X on each dimer atom; the site: 1; the bond: to *SiX (a dimer bond); the atom's end groups: X; the atom's bonds to the solid: 3; the reacting element: Sn)", "what_changes": "the halogen X", "here": "F"}], "method": {"slab": "The slab was cut from the bulk crystal, with 7 atomic layers and an H-capped back. The lowest 2 layers and their H are held. For this record DFT relaxed all but the 32 held atoms of the slab's 80 (SnSi₅₅H₁₆F₈), in a periodic cell of 10.87 by 10.87 Å at 90° (1.18 nm²) that is 27.5 Å high. The cell's sides and the held atoms' places were set beforehand, with our DFT code, another plane-wave PAW code.", "dft": "Plane-wave PAW DFT in VASP 6.6.1, with a cutoff of 500 eV, a 2×2 mesh of k-points shifted from Γ by 0.5 and 0.5 of a step, Gaussian smearing of 0.01 eV and a dipole correction. Each gas is one molecule in a box, at the same cutoff. The PAW datasets are VASP's F_GW_new, H_GW, Si and Sn_d, whose projectors are applied in real space on slabs. Structures were converged on r²SCAN+rVV10's own forces, to 0.03 eV/Å unless a doubt says otherwise, by our optimiser, in which a learned potential only chooses the next point. A few later relaxations took BFGS steps instead. Each energy is then a single point from a fresh start, with its total moment held at a whole number. Where a closed shell on a slab had orbitals that polarise easily, or a narrow gap, a start with opposed moments was tried too, and a triplet if that won, if the gap was narrow or, in r²SCAN+rVV10, if one atom had filled and empty levels close together. A molecule with a small gap was tried at other total moments. Other methods began from r²SCAN+rVV10's moments, and on a slab kept an open shell's total. The lowest state is given, and that search can miss a lower one. The values in HSE06-D3(BJ), rev-vdW-DF2 and RPBE are such single points on r²SCAN+rVV10's structures, and not those methods' own minima or saddles. RPBE has no dispersion term, so can put a state that dispersion binds, as it does a large adsorbed molecule, far too high. Short launches in RPBE start each run, seed its spins, and print the charges of r²SCAN+rVV10's orbitals, which they then hold still. Their energies and forces, of which VASP can warn, aren't used. HSE06's exact exchange is on VASP's coarser grid (PRECFOCK = Fast), which by an estimate puts about 1% of such cases off by 0.02 to 0.05 eV, or over 10% of a small value.", "search": "Paths were searched with the potential PET-MAD (PET-MAD-S 1.6, learned from r²SCAN without spin), with D3(BJ) added. From 1 choice of reacting atoms it relaxed 101 poses with the bonds half made, tried to climb from 7 of them to saddles, and drove the bonds from 10 other starts, and found 16 paths, repeats included. 3 of the lowest paths were then tried in DFT. The record gives one that runs downhill from the gas if there is one, and otherwise the lowest, preferring those without side reactions. Each saddle has a negative curvature in DFT, and was followed down on both sides. A lower path, or another reaction altogether, may exist. Any barrier between the gas and the path's start wasn't searched for in DFT. Beside those counts, a second search from 23 new starts, with another learned potential, offered DFT one further path. The lowest product was also sought by a second search, from new starts. DFT also relaxed an adsorbed form that an earlier search had met on this surface, for this step or another. That gave the adsorbed complex.", "clusters": "A value “on a cluster” is the slab's in HSE06-D3(BJ), plus the named method's less HSE06-D3(BJ)'s on H13F3Si8Sn, which is cut from each structure around the reacting atoms, with H on its 12 cut bonds. A gas is its own cluster. Those runs are PySCF's, all-electron and scalar-relativistic (X2C), with density fitting and no counterpoise correction. The functionals are in x2c-TZVPPall with added diffuse functions, and the VV10 and rVV10 terms are evaluated on densities that were converged without them. Whatever the cluster leaves out, such as most of a molecule's binding by dispersion, stays the hybrid's. As a test of the cut, the change from r²SCAN+rVV10 to HSE06-D3(BJ) in the barrier differs by 0.02 eV between cluster and slab, or 1% of that value. In six steps of deposition, ωB97M-V's values on a cluster lay a mean 0.07 eV (6%) from its values on the whole slab in our DFT code, mostly binding more, and 0.19 eV (25%) for one adsorption.", "zero_point_terms": "They are harmonic, from the vibrations of 10 atoms at and around the reacting bonds, with all the others held. DFT's are from central differences of 0.03 Å, which soften the turning of an X–H, so that a free H₂'s or HF's reads up to about 200i cm⁻¹. "}, "known_errors": ["Where 17 saddles from the same search were set against experiments, mostly for small molecules on silicon and metals, r²SCAN+rVV10's energy from the gas was off by 0.38 eV on average (70% of their mean size), and too low in 16. Against seven measured activation energies of eliminations from silanes, halodisilanes and germanes in the gas, r²SCAN+rVV10 with zero-point terms was off by 0.18 eV on average (8%), and missed our mark on the changes between like reactions (0.28 eV off, or about 100% of their mean size). On those molecules ωB97M-V (7%) and CCSD(T) (5%) met our marks. The highest step of one atom's removal didn't predict the measured activation energies of eight whole etches of Si and SiO₂, and missed our mark. Three of those, all by halogens or their atoms, had a stage for which no path to a stable product was found, and the other five were off by 0.8 eV on average (about 80%). These checks, and any counts of repeated searches, are from calculations in our DFT code, another code. The quickest 26 of 28 steps that were searched afresh in both codes had the same sort of outcome, though in one a search found only a part of the path. Their r²SCAN+rVV10 barriers and other energies differed by a mean 0.018 eV (under 2%), and by at most 0.05 eV but for two reaction energies (0.13 and 0.28 eV), whose searches probably found different products. The other 2 weren't compared.", "In a random 44 steps with a whole barrier, a harder search from another seed moved that by a mean 0.04 eV (3%), and lowered no highest saddle by over 0.05 eV, but in two it found only a barrier 0.3 or 0.5 eV (5 or 48%) higher. Of eight with a partial or stray path, it lowered one by 1.05 eV (75% of those barriers' mean). Of 11 with no barrier, it gave a saddle in one. ", "Energies are electronic ones, extrapolated to no smearing, with no zero-point, thermal or entropy terms and no spin–orbit coupling. They hold for this slab and coverage, and the slab's size wasn't varied for this case."], "reacting_bonds": {"mechanism_searched": "The reacting Sn atom gains F, and the Si atom from which it parts gains H.", "site_and_mechanism": "directly", "bonds_to_form": ["Sn49–F81", "Si52–H82"], "bonds_to_break": ["F81–H82", "Sn49–Si52"]}, "outcome": "One saddle was found on the path.", "values": [{"quantity": "barrier", "definition": "The energy of the saddle less that of the adsorbed complex. The path itself starts 0.33 eV above the latter, and no barrier between those two was calculated.", "eV": {"r²SCAN+rVV10": 1.45, "HSE06-D3(BJ)": 1.53, "rev-vdW-DF2": 1.36, "RPBE": 1.37, "ωB97M-V on a cluster": 1.59}, "agreement": "The slab's 3 methods with dispersion span 0.17 eV, or 12% of r²SCAN+rVV10's value.", "zero_point_term_to_add_eV": {"r²SCAN+rVV10": -0.11}}, {"quantity": "saddle's energy from the gas", "definition": "The energy of the saddle less that of the reactants apart. It's negative where the saddle lies below the gas's level.", "eV": {"r²SCAN+rVV10": 0.77, "HSE06-D3(BJ)": 0.98, "rev-vdW-DF2": 0.76, "RPBE": 1.18, "ωB97M-V on a cluster": 1.02}, "agreement": "The slab's 3 methods with dispersion agree on the sign, and span 0.22 eV, or 29% of r²SCAN+rVV10's value. RPBE, without dispersion, has the same sign as r²SCAN+rVV10.", "zero_point_term_to_add_eV": {"r²SCAN+rVV10": -0.03}}, {"quantity": "reverse barrier", "definition": "The energy of the saddle less that of the path's end.", "eV": {"r²SCAN+rVV10": 1.45, "HSE06-D3(BJ)": 1.37, "rev-vdW-DF2": 1.28, "RPBE": 1.18, "ωB97M-V on a cluster": 1.59}, "agreement": "The slab's 3 methods with dispersion span 0.17 eV, or 12% of r²SCAN+rVV10's value.", "zero_point_term_to_add_eV": {"r²SCAN+rVV10": -0.05}}, {"quantity": "adsorption energy", "definition": "The energy of the adsorbed complex less that of the reactants apart. It's negative where the gas binds, before it reacts. Only places near the reacting sites were searched.", "eV": {"r²SCAN+rVV10": -0.67, "HSE06-D3(BJ)": -0.55, "rev-vdW-DF2": -0.6, "RPBE": -0.19, "ωB97M-V on a cluster": -0.57}, "agreement": "The slab's 3 methods with dispersion agree on the sign, and span 0.12 eV, or 18% of r²SCAN+rVV10's value. RPBE, without dispersion, has the same sign as r²SCAN+rVV10.", "zero_point_term_to_add_eV": {"r²SCAN+rVV10": 0.08}}, {"quantity": "reaction energy", "definition": "The energy of the path's end less that of the reactants apart. It's negative where the step releases energy. The product is the minimum in which this path ends, and may not be the lowest.", "eV": {"r²SCAN+rVV10": -0.68, "HSE06-D3(BJ)": -0.39, "rev-vdW-DF2": -0.52, "RPBE": -0.01, "ωB97M-V on a cluster": -0.57}, "agreement": "The slab's 3 methods with dispersion agree on the sign, and span 0.29 eV, or 43% of r²SCAN+rVV10's value.", "zero_point_term_to_add_eV": {"r²SCAN+rVV10": 0.02}}, {"quantity": "reaction energy to the lowest product found", "definition": "The same equation's energy, to the lowest product found, which was built from another form of it by exchanging the places of unlike groups on one or two atoms, and relaxed by DFT. No path to that product was calculated. This case's series take this value. Its route or site: directly. In it Sn49 is bonded to F81, F73, Si41 and Si48; Si52 is bonded to H82, F76, Si44 and Si43; F81 is bonded to Sn49; H82 is bonded to Si52.", "eV": {"r²SCAN+rVV10": -0.75, "HSE06-D3(BJ)": -0.45, "rev-vdW-DF2": -0.6, "RPBE": -0.03}, "agreement": "The slab's 3 methods with dispersion agree on the sign, and span 0.30 eV, or 40% of r²SCAN+rVV10's value."}], "rate_constants": {"about": "log₁₀ of rates in s⁻¹ over one saddle at one site, by harmonic transition-state theory. Each takes its method's energies, and r²SCAN+rVV10's quantum vibrations of the atoms that the zero-point terms cover, with those under 50 cm⁻¹ raised to that. The spread is that of the methods with dispersion. It isn't the whole error, since tunnelling, other paths, anharmonic motion and the other atoms' entropy are left out. None is given where a barrier is too low for the theory, or from a molecule that the method binds by under 3kT. They haven't been checked against measurements, and aren't rates of growth or etching.", "tables": [{"of": "From the gas over the saddle. It's for a free site and an ideal gas at 1 Torr, and holds while adsorbed molecules mostly desorb again. None is given where they would mostly fill the site.", "rates": [{"celsius": 25, "log10_per_second": {"r²SCAN+rVV10": null, "HSE06-D3(BJ)": -13.0, "rev-vdW-DF2": -9.3, "RPBE": -16.2, "ωB97M-V on a cluster": -13.7}}, {"celsius": 250, "log10_per_second": {"r²SCAN+rVV10": -4.2, "HSE06-D3(BJ)": -6.2, "rev-vdW-DF2": -4.1, "RPBE": -8.1, "ωB97M-V on a cluster": -6.6}, "spread_in_decades": 2.5}, {"celsius": 600, "log10_per_second": {"r²SCAN+rVV10": -1.3, "HSE06-D3(BJ)": -2.5, "rev-vdW-DF2": -1.3, "RPBE": -3.6, "ωB97M-V on a cluster": -2.8}, "spread_in_decades": 1.5}]}, {"of": "From the adsorbed complex over the saddle. The molecule can desorb instead, so this doesn't rank gases by how readily they react.", "rates": [{"celsius": 25, "log10_per_second": {"r²SCAN+rVV10": -9.7, "HSE06-D3(BJ)": -11.2, "rev-vdW-DF2": -8.3, "RPBE": -8.4, "ωB97M-V on a cluster": -12.2}, "spread_in_decades": 3.9}, {"celsius": 250, "log10_per_second": {"r²SCAN+rVV10": 0.1, "HSE06-D3(BJ)": -0.8, "rev-vdW-DF2": 0.9, "RPBE": null, "ωB97M-V on a cluster": -1.4}, "spread_in_decades": 2.3}, {"celsius": 600, "log10_per_second": {"r²SCAN+rVV10": 5.3, "HSE06-D3(BJ)": 4.8, "rev-vdW-DF2": 5.8, "RPBE": null, "ωB97M-V on a cluster": 4.4}, "spread_in_decades": 1.4}]}, {"of": "Backwards from the path's end over the saddle.", "rates": [{"celsius": 25, "log10_per_second": {"r²SCAN+rVV10": -11.1, "HSE06-D3(BJ)": -9.7, "rev-vdW-DF2": -8.3, "RPBE": -6.5, "ωB97M-V on a cluster": -13.5}, "spread_in_decades": 5.2}, {"celsius": 250, "log10_per_second": {"r²SCAN+rVV10": -0.8, "HSE06-D3(BJ)": 0.0, "rev-vdW-DF2": 0.8, "RPBE": 1.8, "ωB97M-V on a cluster": -2.2}, "spread_in_decades": 3.0}, {"celsius": 600, "log10_per_second": {"r²SCAN+rVV10": 4.7, "HSE06-D3(BJ)": 5.2, "rev-vdW-DF2": 5.7, "RPBE": 6.3, "ωB97M-V on a cluster": 3.9}, "spread_in_decades": 1.8}]}]}, "states": {"about": "All of these are r²SCAN+rVV10's, unless a key names another method. An atom's number is its place in the cell, and a bonded neighbour is any atom within about 1.3 times the sum of the covalent radii, which at a saddle can be a mere contact. Energies count from the surface before the step, with any arriving gas far away. An imaginary wavenumber is from DFT's curvature along a direction that the optimiser's model gave, so its size is roughly a lower limit. Stiff vibrations are the harmonic ones above 1300 cm⁻¹, of the atoms around the reacting bonds alone. A slab's gap and edges are those of the whole thin slab at its k-points, surface states and underside included, so they aren't the material's own. Those points omit Γ, so they can overstate even the slab's gap, and serve only to compare states. Where a molecule has no bound empty level, its LUMO is a state of its box. The dipole is the whole cell's, and is positive where its positive end is on top. Bader's charges are left out where their basins were doubtful, and on a slab with covalent bonds between like atoms, where their signs can mislead. Hirshfeld's are on another scale, and are usually several times smaller. ", "in_order": [{"state": "the surface before the step", "is": "a minimum", "lengths_Å": {"Sn49–Si52": 2.64}, "bonded_neighbours_Å": {"Sn49": "F73 1.93, Si41 2.57, Si48 2.57, Si52 2.64", "Si52": "F76 1.60, Si44 2.35, Si43 2.35, Sn49 2.64"}, "hirshfeld_charges_e": {"Sn49": 0.31, "Si52": 0.19}, "gap_eV": {"r²SCAN+rVV10": 1.4, "HSE06-D3(BJ)": 1.83}, "band_edges_from_the_vacuum_eV": {"r²SCAN+rVV10": {"highest_filled": -6.86, "lowest_empty": -5.47}, "HSE06-D3(BJ)": {"highest_filled": -7.21, "lowest_empty": -5.38}}, "dipole_e_Å": -1.15}, {"state": "the arriving gas", "is": "a molecule of HF", "lengths_Å": {"F81–H82": 0.92}, "stiff_vibrations_per_cm": [4055], "bonded_neighbours_Å": {"F81": "H82 0.92", "H82": "F81 0.92"}, "hirshfeld_charges_e": {"F81": -0.22, "H82": 0.22}, "homo_lumo_gap_eV": {"r²SCAN+rVV10": 9.72, "HSE06-D3(BJ)": 10.73}}, {"state": "the adsorbed complex", "is": "a minimum off the path, the lowest that was found with the gas whole, which may lie at another site", "energy_eV": -0.67, "lengths_Å": {"F81–H82": 0.96, "H82–F73": 1.58, "H82–Sn49": 2.84}, "stiff_vibrations_per_cm": [3335], "bonded_neighbours_Å": {"Sn49": "F73 1.99, Si41 2.55, Si48 2.56, Si52 2.64", "F73": "Sn49 1.99", "F81": "H82 0.96", "H82": "F81 0.96"}, "hirshfeld_charges_e": {"Sn49": 0.31, "F73": -0.23, "F81": -0.19, "H82": 0.14}, "gap_eV": {"r²SCAN+rVV10": 1.41, "HSE06-D3(BJ)": 1.85}, "dipole_e_Å": -1.02}, {"state": "the path's start", "is": "a minimum", "energy_eV": -0.35, "lengths_Å": {"Sn49–F81": 3.02, "Si52–H82": 3.16, "F81–H82": 0.93, "Sn49–Si52": 2.63}}, {"state": "the saddle", "is": "a saddle", "energy_eV": 0.77, "lengths_Å": {"Sn49–F81": 2.19, "Si52–H82": 2.04, "F81–H82": 1.06, "Sn49–Si52": 3.23}, "angles_deg": {"H82–F81–Sn49": 81, "Si52–Sn49–F81": 66, "F81–H82–Si52": 168, "Sn49–Si52–H82": 45}, "imaginary_wavenumber_per_cm": 287, "stiff_vibrations_per_cm": [1748], "bonded_neighbours_Å": {"Sn49": "F73 1.96, F81 2.19, Si48 2.54, Si41 2.54", "Si52": "F76 1.62, Si44 2.36, Si43 2.37", "F81": "H82 1.06, Sn49 2.19", "H82": "F81 1.06"}, "hirshfeld_charges_e": {"Sn49": 0.41, "Si52": 0.14, "F81": -0.12, "H82": 0.07}, "gap_eV": {"r²SCAN+rVV10": 1.41, "HSE06-D3(BJ)": 1.85}, "dipole_e_Å": -1.02}, {"state": "the path's end", "is": "a minimum", "energy_eV": -0.68, "lengths_Å": {"Sn49–F81": 1.92, "Si52–H82": 1.49, "F81–H82": 2.38, "Sn49–Si52": 3.94}, "stiff_vibrations_per_cm": [2194], "bonded_neighbours_Å": {"Sn49": "F81 1.92, F73 1.96, Si48 2.55, Si41 2.55", "Si52": "H82 1.49, F76 1.61, Si44 2.35, Si43 2.35", "F81": "Sn49 1.92", "H82": "Si52 1.49"}, "hirshfeld_charges_e": {"Sn49": 0.47, "Si52": 0.25, "F81": -0.26, "H82": -0.06}, "gap_eV": {"r²SCAN+rVV10": 1.43, "HSE06-D3(BJ)": 1.87}, "dipole_e_Å": -1.14}]}, "structures": {"about": "Positions in Å of the reacting groups and the atoms that hold them, with the vacuum along +z. The minima and saddles are r²SCAN+rVV10's. The slab is periodic in its plane, so two bonded atoms may be printed a cell apart.", "the path's start": "Si41 4.19 6.84 13.75; Si43 4.03 1.38 13.73; Si44 6.76 4.13 13.74; Si48 1.31 3.96 13.70; Sn49 3.21 4.92 15.13; Si52 5.07 3.07 14.98; F73 2.57 5.34 16.90; F76 5.58 2.58 16.43; F81 5.48 5.33 17.07; H82 5.65 4.64 17.66", "the saddle": "Si41 4.27 6.89 13.64; Si43 4.04 1.43 13.75; Si44 6.72 4.12 13.75; Si48 1.26 3.89 13.63; Sn49 2.83 5.32 15.02; Si52 5.12 3.03 15.11; F73 1.57 6.58 15.83; F76 5.97 2.19 16.20; F81 3.41 4.72 17.04; H82 4.06 4.08 16.50", "the path's end": "Si41 4.25 6.88 13.67; Si43 4.02 1.38 13.71; Si44 6.77 4.13 13.71; Si48 1.28 3.90 13.67; Sn49 2.65 5.50 15.11; Si52 5.44 2.72 15.02; F73 1.29 6.87 15.46; F76 6.44 1.71 15.78; F81 3.11 5.05 16.92; H82 4.67 3.48 16.05"}, "run_times": ["search for the step's paths with the learned potential PET-MAD and D3(BJ) (82 atoms): 1,544 s on 16 vCPUs (AMD EPYC).", "starts for a second search with the learned potential PET-MAD and D3(BJ) (82 atoms): 275 s on 8 vCPUs (AMD EPYC).", "searches for saddles and their ends with a learned potential, and not DFT (82 atoms): 18 s on one shared H100.", "single points on a second search's paths with the learned potential PET-MAD and D3(BJ) (82 atoms): 21 s on 4 vCPUs (AMD EPYC).", "search for the lowest product with the learned potential PET-MAD and D3(BJ) (82 atoms): 152 s on 16 vCPUs (AMD EPYC).", "first guesses at the step's saddles with the learned potential PET-MAD and D3(BJ) (82 atoms): 199 s on 16 vCPUs (AMD EPYC).", "relaxations with a learned potential, and not DFT (82 atoms): 29 s on one shared H100.", "checks of the proposed structures with the learned potential PET-MAD and D3(BJ) (82 atoms): 25 s on 8 vCPUs (AMD EPYC).", "single points of a molecule or a capped cluster in HSE06-D3(BJ), ωB97M-V, r²SCAN+rVV10, in a triple-zeta basis, in PySCF, 4 runs (23 to 25 atoms): 282 to 327 s each on 16 vCPUs (AMD EPYC, Intel Xeon).", "single points of a molecule or a capped cluster in HSE06-D3(BJ), ωB97M-V, r²SCAN+rVV10, in a triple-zeta basis, in PySCF (2 atoms): 10 s on 8 vCPUs (AMD EPYC)."]}